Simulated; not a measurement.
{"formula": "Sc5Sn3", "space_group": "P6_3/mcm", "property": "relaxed structure and ground state", "method": {"name": "r²SCAN+D3", "program": "dft", "in_general": "The crystal is relaxed with density functional theory in a plane-wave PAW code, using r²SCAN+D3, with spin. That is r²SCAN, a meta-GGA functional, with the D3(BJ) correction for dispersion forces. DFT starts from a learned potential's guess (PET-MAD or PET-OMat) where that lies near the starting structure, and from the starting structure too where the guess goes far. A few collinear magnetic orders are tried wherever a moment survives, and the relaxation keeps the starting symmetry unless such an order lowers it. All this is at 0 K, for perfectly ordered crystals, without zero-point energy, spin–orbit coupling or a Hubbard U. D3 adds an attraction between pairs of atoms, whose strength goes by their elements and their numbers of neighbours. It is used with Becke–Johnson damping and without its three-body term. D4 has one, but its pair terms differ too, since they depend on charges and have other fitted numbers. In the binding between layers, chains or molecules, that difference outweighed the triples in about half of 38 crystals that we compared. For some elements the pairs' strength can change abruptly with the number of neighbours, which put steps of up to 75 meV per atom in the energies of their measured crystals as we scaled the cells. Such steps turned up with Cr, Mn, Fe, Co, Ni, Ge, Mo, Tc, Ru, Pd, In, Sn, W, Re, Tl and Pb, though seldom with some of them.", "caveats": ["Grey tin, the reference for Sn, really lies about 0.02 eV per atom below white tin, the metal (Mehl et al., arXiv:2010.07168), and r²SCAN makes that 0.13. So a metal's formation energy can be about 0.1 eV too high for each Sn atom, as our fit to measured intermetallics also finds, with a wide scatter. That changes its energy above competing phases only as far as elemental Sn is one of those competing phases."]}, "notes": ["Grey tin, the reference for Sn, really lies about 0.02 eV per atom below white tin, the metal (Mehl et al., arXiv:2010.07168), and r²SCAN makes that 0.13. So a metal's formation energy can be about 0.1 eV too high for each Sn atom, as our fit to measured intermetallics also finds, with a wide scatter. That changes its energy above competing phases only as far as elemental Sn is one of those competing phases.", "The dispersion term of r²SCAN+D3 can change abruptly with an atom's number of neighbours. As we scaled measured crystals' cells, this put steps of up to 6 meV per atom in the energies of some with Sn. We didn't check this crystal or its elements' references for such a step. One could make its cell and energy wrong."], "structure": {"cell": {"a": 8.379, "c": 6.047}, "sites": [["Sc", "4d", "1/3", "2/3", 0], ["Sc", "6g", 0.2366, 0, 0.25], ["Sn", "6g", 0.6058, 0, 0.25]], "relaxed_in": "r²SCAN+D3", "starting_structure": "a measured one from the Crystallography Open Database", "before_relaxation": {"space_group": "P6_3/mcm", "cell": {"a": 8.35, "c": 6.055}, "sites": [["Sc", "4d", "1/3", "2/3", 0], ["Sc", "6g", 0.2376, 0, 0.25], ["Sn", "6g", 0.6049, 0, 0.25]]}}, "values": {"volume_Å3_per_atom": 22.98, "density_g_per_cm3": 5.25, "formation_energy_eV_per_atom": -0.787, "band_gap_eV": 0.0, "magnetic_order": "none"}, "measured": ["Measured at an unlisted temperature: a = 8.350 Å and c = 6.055 Å (Derkach et al., Zeitschrift für Kristallographie - New Crystal Structures 212, 290, 1997; COD 8104090). The relaxed volume is 0.6% larger. In the measured cell, the relaxed fractional coordinates put every atom within 0.01 Å of its measured place."], "notes_on_the_results": {"notes": ["Relaxed Sc₅Sn₃: space group P6_3/mcm, 16 atoms in the primitive cell, 22.98 Å³ per atom, 5.25 g/cm³", "Neighbours: Sc1 has 6 Sn at 2.99 Å and 8 Sc (2 at 3.02 and 6 at 3.61 Å). Sc2 has 5 Sn (2 at 2.88, 1 at 3.09 and 2 at 3.30 Å) and 10 Sc (2 at 3.43, 4 at 3.61 and 4 at 3.62 Å). Sn has 9 Sc at 2.88 to 3.30 Å and 2 Sn at 3.50 Å.", "Formation energy: −0.787 eV per atom, from hcp Sc (space group P6_3/mmc, ferromagnetic in r²SCAN+D3, unlike the real metal; the moments lower it by about 40 meV per atom) and grey Sn (space group Fd-3m).", "Magnetism: no moments. No lower state came from starting with parallel or opposed spins.", "Band gap (r²SCAN+D3): none, so it is a metal. The density of states at the Fermi level, averaged over about 0.1 eV, is 0.61 per eV per atom."]}, "run_times": {"this_calculation": ["r²SCAN+D3 single point, 8 runs (16 atoms): from 16 s (150 k-points, light settings) to 74 s (150 k-points, spin-polarised, light settings) on 4 vCPUs (Intel Xeon), summing to 5.1 min.", "r²SCAN+D3 single point, 4 runs (16 atoms, 150 k-points, spin-polarised, light settings): 16 to 39 s each on 16 vCPUs (AMD EPYC), summing to 2.0 min.", "r²SCAN+D3 relaxation (16 atoms, 150 k-points, 5 steps): 12 s on 16 vCPUs (Intel Xeon).", "r²SCAN+D3 single point with band energies (16 atoms, 175 k-points, bands at 78 k-points): 15 s on 16 vCPUs (Intel Xeon).", "s-dftd3, D3 dispersion energies at several volumes (16 atoms): 1 s on 4 vCPUs (AMD EPYC).", "Together these used 60 vCPU-minutes."]}}